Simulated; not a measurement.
{"formula": "SrPd5Ge2", "space_group": "Immm", "property": "electron–phonon coupling and superconductivity", "method": {"name": "Harmonic phonons and their coupling to the electrons by linear response in r²SCAN, without spin–orbit coupling, and then the isotropic Eliashberg equations, with an assumed μ* of 0.13, the conventional value (arXiv:cond-mat/9604124), which we take at the phonons' root mean square energy", "program": "dft", "known_error": "In our tests on 39 superconductors it gave 0.3 to 5.5 times the measured transition temperature, and typically 1.3 times, on 20 its λ was typically 1.5 times the value inferred from experiment, and a few metals that hardly superconduct, or don't, got transitions of up to 12 K."}, "notes": ["The mesh of phonons stands for a supercell 12 Å wide. The electrons' smearing of 0.4 eV, with which the phonons were calculated, can hide a weak charge-density wave. For the sums over the Fermi surface, the phonons and their coupling were interpolated onto a much denser mesh.", "A transition temperature of zero means that none was found down to 0.1 K.", "Our own script gets the gap at 0 K, which is Δ and not 2Δ, from the isotropic transition by Mitrović's fit, the coherence length from that gap, and the penetration depth from λ and the plasma energy, as means over directions for a crystal without defects."], "caution": "Some of these results are doubtful; see the notes after them.", "values": {"electron_phonon_coupling_lambda": 0.39, "lambda_by_the_element_that_moves": {"Sr": 0.05, "Pd": 0.27, "Ge": 0.06}, "three_lowest_branches_share_of_lambda_percent": 39, "most_strongly_coupled_share_of_the_zone_that_gives_half_of_lambda_percent": 39, "superconducting_temperature_K": 0.15, "superconducting_temperature_at_other_mu_star_K": {"0.10": 0.38, "0.16": 0}, "superconducting_temperature_anisotropic_K": 0.24, "superconducting_temperature_by_mcmillans_formula_K": 0.17, "superconducting_temperature_by_allen_and_dynes_formula_K": 0.18, "superconducting_gap_meV": 0.023, "london_penetration_depth_nm": 56, "coherence_length_nm": 3600, "sommerfeld_coefficient_with_phonon_enhancement_mJ_per_K2_per_mol_of_formula_units": 10, "states_of_both_spins_at_fermi_level_per_eV_per_atom": 0.4, "plasma_energy_eV": 4.1, "root_mean_square_fermi_speed_1e6_m_per_s": 0.54, "coupling_weighted_logarithmic_mean_phonon_energy_meV": 11, "coupling_weighted_root_mean_square_phonon_energy_meV": 14, "lambda_times_mean_square_phonon_energy_meV2": 74, "phonon_energy_below_which_half_of_lambda_lies_meV": 9.9, "highest_phonon_energy_meV": 31}, "structure": {"cell": {"a": 3.985, "b": 7.176, "c": 10.012}, "sites": [["Sr", "2a", 0, 0, 0], ["Pd", "2d", 0.5, 0, 0.5], ["Pd", "8l", 0, 0.1927, 0.3489], ["Ge", "4j", 0.5, 0, 0.2574]], "relaxed_in": "r²SCAN", "starting_structure": "a calculated one from the Alexandria database"}, "ground_state": {"method": "r²SCAN", "program": "dft", "energy_above_hull_meV_per_atom": 4, "magnetic_order": "none"}, "notes_on_the_results": {"notes": ["The anisotropic transition temperature is from equations that let the gap vary over the Fermi surface, and follow the density of states away from the Fermi level. At a quarter of that temperature, the middle 90% of the states at the Fermi level have gaps of 0.017 to 0.048 meV, a spread of 100% of their mean. With a transition under 1 K, that spread is unsure, and isn't among the values.", "With an eighth of the points on the mesh for the Fermi surface, λ comes out within 1%, and the transition within 0.1 K. The full mesh's density of states is within 3% of the converged one. The phonons' own mesh wasn't refined. At q = (0.5, 0, 0.5) and q = (0.5, 0.5, 0) in the reciprocal axes of the cell that is given, where a distortion would double the primitive cell, the phonons are merely interpolated, so an instability there could be missed."]}, "run_times": {"this_property": ["r²SCAN single point, 2 runs (8 atoms): 5 s (72 k-points) and 24 s (640 k-points) on 4 vCPUs.", "r²SCAN relaxation (8 atoms, 288 k-points, 3 steps): 7 s on 16 vCPUs (AMD EPYC).", "r²SCAN DFPT electron–phonon coupling with its ground state, Boltzmann resistivity and Eliashberg equations (8 atoms, 324 k-points, 12-point q-mesh, 6,144-point fine k- and q-mesh): 9.8 min on 60 vCPUs (Intel Xeon).", "Together these used 9.8 vCPU-hours."]}}